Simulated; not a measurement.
{"formula": "NiRh2Sn6", "space_group": "P2_1/c", "property": "electric field gradients and quadrupole couplings", "method": {"name": "r²SCAN", "program": "our DFT code", "known_error": "In our tests on 74 crystals, 83 quadrupole couplings of various elements lay typically 10% from the measured ones, and within 25% four times in five, though small ones can be far off."}, "notes": ["The gradients are for atoms at rest. Vzz is the tensor's principal value of largest size. A coupling is the size of eQVzz/h, for the isotope's tabulated quadrupole moment Q (Stone, IAEA, INDC(NDS)-0833, 2021). A site's number counts its element's sites in the structure's order.", "Spin–orbit coupling is left out, which can move the gradients at and beside Sn. In our tests it moved some heavy elements' by next to nothing, and Bi's in Bi₂Se₃ by over half.", "The gradient at Ni is less sure than the known error says. In our repeats of gradients over 0.3 × 10²¹ V/m² that passed our other checks, our DFT code's and VASP's sizes differed by over a quarter at 17 of 48 sites of Ni and 12 of 44 of Ir, against 4% of all others."], "caution": "Some of these results are doubtful; see the notes after them.", "structure": {"cell": {"a": 6.736, "b": 6.569, "c": 10.343, "beta": 126.85}, "sites": [["Ni", "2a", 0, 0, 0], ["Rh", "4e", 0.2236, 0.1667, 0.7408], ["Sn", "4e", 0.0843, 0.1619, 0.4236], ["Sn", "4e", 0.2937, 0.6622, 0.4426], ["Sn", "4e", 0.4119, 0.5333, 0.7752]], "relaxed_in": "r²SCAN", "starting_structure": "a calculated one from the Alexandria database"}, "values": {"sites": {"Ni": {"Vzz_1e21_V_per_m2": 1.68, "asymmetry": 0.51, "Vzz_axis": "at 87° to its shortest bond (to Sn)", "isotope": "61Ni", "quadrupole_coupling_size_MHz": 6.59, "highest_NQR_line_MHz": 3.44}, "Rh": {"Vzz_1e21_V_per_m2": -3.18, "asymmetry": 0.87}, "Sn1": {"Vzz_1e21_V_per_m2": 16.3, "asymmetry": 0.81}, "Sn2": {"Vzz_1e21_V_per_m2": -7.27, "asymmetry": 0.46}, "Sn3": {"Vzz_1e21_V_per_m2": -18.3, "asymmetry": 0.23}}}, "ground_state": {"method": "r²SCAN", "program": "our DFT code", "energy_above_hull_meV_per_atom": 111, "magnetic_order": "none"}, "notes_on_the_results": {"notes": ["By Löwdin's projections, Ni's d orbitals hold 8.95 electrons, and dxy + dx²−y² − (dxz + dyz)/2 − dz² is −0.04, with z along the axis of Vzz. These counts move charge from anions to cations, so they compare only between sites with like neighbours, and to about 0.03 electron. A positive imbalance makes Vzz more positive, but uneven p orbitals, which aren't counted, often outweigh it.", "At Rh, Sn1, Sn2 and Sn3, a coarser mesh of k-points may change the gradient by up to a quarter, or by 0.04 × 10²¹ V/m² where it is small.", "Where the asymmetry is near 1, Vzz's sign and axis say little."]}, "run_times": {"this_property": ["Our DFT code, r²SCAN single point with electric field gradients, 2 runs (18 atoms): 33 s (240 k-points) and 1.7 min (560 k-points) on 16 vCPUs (Intel Xeon).", "Our DFT code, r²SCAN single point (18 atoms, 240 k-points): 66 s on 16 vCPUs (Intel Xeon).", "Together these used 54 vCPU-minutes."]}}